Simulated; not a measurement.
{"formula": "C6H8N2NiO4S", "space_group": "Cmcm", "property": "effective masses", "method": {"name": "r²SCAN+rVV10 without spin–orbit coupling or phonons, as the bare bands' conductivity masses, averaged over each edge's carriers at 300 K", "program": "The DFT code and BoltzTraP2 26.3.1", "known_error": "We have no test on magnets or on bands as narrow as its electrons' and holes', whose masses depend strongly on the functional, and whose real carriers often hop as small polarons."}, "notes": ["A carrier's mass is the harmonic mean over directions.", "The distance to the next band is the least at one k-point, among the states within 0.1 eV of the edge.", "The masses are averaged over magnetic domains.", "The moments are held in their order, which a real crystal may have lost at 300 K. Another order, even of nearly the same energy, can halve or double a heavy mass.", "Values are capped at 50 mₑ. A heavier mass is only rough, and the interpolation's noise can make it far too light.", "The remaining notes are on the crystal's structure and ground state.", "Without a U, the gap in r²SCAN+rVV10 of a compound with moments on an open d shell can be several times too narrow.", "r²SCAN+rVV10 can choose the wrong magnetic order, or give one to a crystal that really has none."], "values": {"electron_mass_mₑ": 32, "electron_masses_by_direction_mₑ": {"along c": 12, "along b": "over 50", "along a": "over 50"}, "electron_density_of_states_mass_mₑ": 24, "effective_density_of_conduction_states_at_300_K_per_cm3": 3e+21, "distance_to_the_next_conduction_band_of_its_spin_eV": 0.0, "hole_mass_mₑ": 4.5, "hole_masses_by_direction_mₑ": {"along c": 2.4, "along b": 7.4, "along a": 9.2}, "hole_density_of_states_mass_mₑ": 5.0, "effective_density_of_valence_states_at_300_K_per_cm3": 2.8e+20, "distance_to_the_next_valence_band_of_its_spin_eV": 0.0}, "structure": {"cell": {"a": 6.426, "b": 7.149, "c": 16.232}, "sites": [["N", "8f", 0, 0.1974, 0.1502], ["H", "16h", 0.1283, 0.2799, 0.1565], ["H", "16h", 0.1678, 0.4084, 0.5654], ["Ni", "4c", 0, 1.0182, 0.25], ["C", "8f", 0, 0.1006, 0.0734], ["C", "16h", 0.1873, 0.0498, 0.0366], ["O", "8f", 0, 0.2414, 0.6771], ["O", "8g", 0.1829, 0.5064, 0.25], ["S", "4c", 0, 0.633, 0.25]], "relaxed_in": "r²SCAN+rVV10", "starting_structure": "a measured one from the Crystallography Open Database"}, "ground_state": {"method": "r²SCAN+rVV10", "program": "dft", "energy_above_hull_meV_per_atom": 160, "magnetic_order": "antiferromagnetic"}, "notes_on_the_results": {"notes": ["Electrons: 11.5 mₑ along c, 300 along b and 390 along a, with a harmonic mean of 32.3. Their density-of-states mass, with all bands and valleys, is 24.2 mₑ. Two bands of one spin meet at the edge.", "The magnetic cell is twice as large as the crystal's primitive cell. That folds the bands, so the next band can be the same one, brought from another wavevector."]}, "run_times": {"this_property": ["r²SCAN+rVV10 single point with band energies, 6 runs (88 atoms, 64 k-points, spin-polarised): from 47 s (bands at 2 k-points) to 6.3 min (bands at 320 k-points) on 16 vCPUs (AMD EPYC), summing to 20 min.", "BoltzTraP2, band interpolation and Boltzmann transport (88 atoms, 16 bands, 331 irreducible k-points): 5 s on 4 vCPUs (Intel Xeon).", "Together these used 5.5 vCPU-hours."]}}